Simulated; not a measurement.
{"formula": "LiH", "space_group": "Fm-3m", "property": "the electronic and static permittivities, Born charges and optical vibrations at Γ", "method": {"name": "a repeat of the dielectric response, starting from the crystal as relaxed in r²SCAN", "program": "VASP 6.6.1", "run_in": "r²SCAN", "the_first_calculation_was_run_in": "r²SCAN", "as_run": ["VASP calculated the response to a field from finite fields, and the vibrations at Γ from displacements in r²SCAN, for the crystal as our DFT code relaxed it."], "by_quantity": ["birefringence: r²SCAN, of the electrons alone, at long wavelengths; in size", "refractive index: r²SCAN, of the electrons alone, at long wavelengths"], "the_first_calculation_in_general": "Perturbation theory gives the electronic permittivity and, except in most magnets, the Born charges. Where it can't take the ground state's functional, another stands in. Harmonic vibrations give the ions' part. Against measurements, r²SCAN's electronic permittivity was typically 5% off (HSE06's 2%), at worst 31% high or 66% low, and the top frequency 3%. Across 120 crystals, r²SCAN's static permittivity was typically 4% off below 20, and 21% above. Our DFT code gives the electrons' response and force constants. A repeat uses VASP. Our own scripts take slopes where runs give only forces or Berry phases, impose symmetry and sum rules, find the modes, and apply Gonze and Lee's formulas.", "caveats": ["VASP's response to a field is on a fixed k-mesh, and unlike our DFT code's has no test of its own error."]}, "notes": ["VASP calculated the response to a field from finite fields, and the vibrations at Γ from displacements in r²SCAN, for the crystal as our DFT code relaxed it.", "VASP's response to a field is on a fixed k-mesh, and unlike our DFT code's has no test of its own error. We set its finite fields up to 2.5 times as strong as those from which VASP warns of tunnelling."], "values": {"electronic_permittivity": 3.86, "static_permittivity": 12.8, "refractive_index": 1.964, "birefringence": 0, "lowest_optical_vibration_at_Γ_in_cm⁻¹": 620, "highest_vibration_at_Γ_without_the_longitudinal_shift_in_cm⁻¹": 620, "highest_vibration_at_Γ_with_the_longitudinal_shift_in_cm⁻¹": 1130}, "structure": {"cell": {"a": 4.006}, "sites": [["Li", "4a", 0, 0, 0], ["H", "4b", 0.5, 0.5, 0.5]], "relaxed_in": "r²SCAN", "starting_structure": "a measured one, of the deuterated compound, from the Crystallography Open Database"}, "notes_on_the_results": {"notes": ["Electronic permittivity ε∞, with the ions held: 3.86. Well below the gap and above the vibrations, the mean gives a refractive index of 1.964.", "Born charges in e, as means over directions: Li +0.99, H −0.99.", "Static permittivity, with the ions free and the cell held: 12.8. The ions' part comes from the vibration at 620 cm⁻¹, whose kinetic energy is 87% H and 13% Li.", "Optical vibrations at Γ, without the longitudinal shift, in cm⁻¹: 620* (×3). Those marked * are infrared-active. With the field that a long polar wave brings, the highest frequency in any direction is 1130 cm⁻¹."]}, "run_times": {"this_calculation": ["VASP, r²SCAN finite-field permittivity and Born charges with their ground state (2 atoms, 8×8×8 k-mesh): 9.6 min on 16 vCPUs (AMD EPYC).", "VASP, r²SCAN forces in one displaced cell for Γ phonons, 4 runs (2 atoms, 8×8×8 k-mesh): 15 to 17 s each on 16 vCPUs (AMD EPYC), summing to 64 s.", "Together these used 2.8 vCPU-hours."]}}